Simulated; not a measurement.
{"property": "charge levels of a point defect", "host": "4H-SiC", "formula": "SiC", "space_group": "P6_3mc", "defect": "Al on a site of Si", "symbol": "Al_Si", "method": "The defects' values and the gaps are calculated by DFT, and not measured. The main ones are the hybrid HSE06's, with r²SCAN's beside them where those were obtained. The program is the DFT code, a plane-wave PAW code, at 420 eV, with one mean-value k-point in each supercell. In every functional the cell is held at r²SCAN's lattice, and the host's sites and the distances between them are r²SCAN's. At each charge r²SCAN relaxed many starts in the small cell (sites, bonds made or broken, spins and random moves), and the best of those in the main cell. HSE06 then relaxed the best few at the charges that might be stable, with further starts where a carrier might settle on one atom. In the main cell the lowest states' energies add r²SCAN's change from that k-point to a 2×2×2 mesh. Charged cells have Kumagai and Oba's correction (Phys. Rev. B 89, 195205), by our own code, with the static permittivity. Band edges are the perfect crystal's in the same functional, a hybrid's from a coarse mesh plus r²SCAN's change to a fine one, and they aren't shifted to the measured gap. As a check of the size, r²SCAN's lowest structures were relaxed again in the large cell. There is no spin–orbit coupling, dispersion term or vibrational energy. Each run's spin is collinear and fixed. Open shells with no net spin were tried only on dangling bonds in a covalent crystal, or where some moments had turned over by themselves. Holes on separate anions were mostly tried only with parallel spins, so their net spin is undecided.", "known_error": "Against 60 measured levels of pairs, most of them in Si and none a deep one in an oxide, this method's HSE06 missed by 0.09 eV on average and by at most 0.42, so close levels or spins may be in the wrong order, and 14 of the 60 came out metastable or at or beyond a band's edge. Against 18 measured binding energies HSE06 missed by 0.21 eV on average and by at most 0.74, nearly always binding too strongly. Other functionals' values weren't checked against measurements. Levels in wide-gap oxides and nitrides are probably less sure, since they move with the share of exact exchange. The large cell moved about 95% of r²SCAN's levels and bindings by 0.09 eV or less, though it tends to move a layered host's further. Searching 61 defects again, with three times the random moves, found a lower state in HSE06 for 5 of them, by 0.2 to 0.5 eV, and at 7 of 183 stable charges.", "definitions": "Each charge has the lowest sites, shape and spin that were found for it, so a level may join states on unlike sites. Levels are thermodynamic. Stable charges, structures and unlabelled values are HSE06's. A level at or just beyond an edge is of a localised state, and may lie inside the real gap, above all where HSE06's is too narrow. Another functional's values are for the same charges, from its own valence band, and may lie outside its own gap. They're left out where no such state was obtained in it, or its lowest isn't counted. A state isn't counted if a carrier has over 30% of its weight spread on the far half of the atoms, so shallow, hydrogen-like levels are missing, and such a donor or acceptor shows as charged across the gap. Nor is one in which the host breaks down at an extreme charge, by joining its anions with more holes than the parts bring or by further atoms leaving their sites, though most that have a milder charge's shape do count, as do most pairs with v_O at +2. Such states weren't searched in full. A state's energy is its cell's less the perfect cell's, with its electrons exchanged at the valence band's top and no reservoir for its atoms. Its nearest atoms are in Å from its middle. An atom's moment is the spin in its share of the cell, which can be a neighbour's dangling bond's. A small v is a vacancy.", "notes_with_values_in_HSE06_unless_they_name_another_method": [], "band_gap_eV": {"HSE06": 3.14, "r2SCAN": 2.6}, "stable_charges_in_HSE06": [0, -1], "charge_transition_levels": [{"transition": "(0/-1)", "above_valence_band_eV": {"HSE06": 0.16}, "below_conduction_band_in_HSE06_eV": 2.98}], "states": [{"method": "HSE06, with r²SCAN's change to the finer mesh in its energy", "charge": 0, "stable_for_fermi_levels_eV": [0.0, 0.16], "net_spin_μB": 1, "structure": "One Al lies on a 4-fold site of Si, with 4 C at 1.96 to 2.03 Å. Its largest moments, in μB, are 0.19 on C.", "energy_eV": {"HSE06": 100.656}, "of_which_Kumagai_Oba_correction_eV": 0, "nearest_atoms": ["Al 0.00 0.00 0.00", "C -0.01 -0.03 1.96", "C 1.61 0.90 -0.68", "C -1.63 0.90 -0.69", "C -0.01 -1.91 -0.69"]}, {"method": "HSE06, with r²SCAN's change to the finer mesh in its energy", "charge": -1, "stable_for_fermi_levels_eV": [0.16, 3.14], "net_spin_μB": 0, "structure": "One Al lies on a 4-fold site of Si, with 4 C at 1.97 to 1.98 Å.", "energy_eV": {"HSE06": 100.82}, "of_which_Kumagai_Oba_correction_eV": 0.18, "nearest_atoms": ["Al 0.00 0.00 0.00", "C -1.61 0.93 -0.66", "C 0.00 -1.86 -0.66", "C 1.61 0.93 -0.66", "C 0.00 0.00 1.98"]}], "search": {"charges_tried": [-3, -2, -1, 0, 1, 2, 3], "r2SCAN_relaxations_in_the_small_cell": 320, "r2SCAN_relaxations_in_the_main_cell": 15, "HSE06_relaxations": 5}, "host_crystal": {"lattice": "relaxed in r²SCAN", "primitive_cell_Å": ["3.0775 0.0000 0.0000", "-1.5388 2.6652 0.0000", "0.0000 0.0000 10.0765"], "atoms_Å": ["Si 0.0000 0.0000 10.0762", "Si 0.0000 0.0000 5.0380", "Si 0.0000 1.7768 2.5194", "Si 1.5388 0.8884 7.5577", "C 0.0000 0.0000 1.8885", "C 0.0000 0.0000 6.9268", "C 0.0000 1.7768 4.4143", "C 1.5388 0.8884 9.4526"], "static_permittivity_in_r2SCAN_xx_yy_zz": [9.7, 9.7, 10.4], "supercells": {"small": {"atoms": 96, "nearest_image_Å": 10.7}, "main": {"atoms": 160, "nearest_image_Å": 12.3, "matrix": [[0, 4, 0], [2, -1, -1], [-5, -2, 0]], "k_point": [0.188, 0.145, 0.25]}, "large": {"atoms": 320, "nearest_image_Å": 15.9}}}, "run_times": ["search of many r²SCAN relaxations, four at a time, in the small cell, 7 runs (96 atoms): 316 to 824 s each on 16 vCPUs (AMD EPYC).", "r²SCAN relaxation, in the main cell, 16 runs: 23 to 94 s each on 8 vCPUs (AMD EPYC).", "HSE06 band edges, in the primitive cell (8 atoms): 8 s on 32 vCPUs (AMD EPYC).", "r²SCAN band edges, in the primitive cell, 2 runs (8 atoms): 6 to 10 s each on 32 vCPUs (AMD EPYC).", "HSE06 relaxation, in the main cell, 6 runs: 5 to 10 s each on one H100.", "r²SCAN single point, in the main cell on 2×2×2 k-points, 11 runs: 26 to 78 s each on 16 vCPUs (AMD EPYC).", "r²SCAN single point, in the main cell, 5 runs: 19 to 41 s each on 8 vCPUs (AMD EPYC).", "r²SCAN relaxation, in the large cell: 31 s on 32 vCPUs (AMD EPYC).", "r²SCAN relaxation, in the large cell, 3 runs: 4 to 6 s each on one H100."]}